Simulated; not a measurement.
{"material": "amorphous SiO₂/largely crystalline HfO₂ with an oxide layer of 75% Al and 25% Li", "family": "dipole layers between amorphous silica and largely crystalline hafnia", "design": {"dopant": "Al", "codopant": "Li", "share": 25}, "added_cations_1e14_per_cm2": {"Al": 5.44, "Li": 1.81}, "method": "Learned potentials made this structure. NEP89 quenched the two films, and PET-MAD relaxed them, and then, with every mass set to 25 u, melted the middle of the stack at 5000 K, held it at 3200 K for 4.5 ps, cooled it to 1400 K in 9 ps and then to 100 K, and relaxed it. r²SCAN at 500 eV (PAW, Γ point, dipole correction) then relaxed it for up to 12 steps, towards 0.12 eV/Å. Atoms tagged 0 stayed where the potentials put them, and those tagged 2 moved as one body. The undoped stacks' and crystalline oxides' values were calculated beforehand in the DFT code, with the same PAW files. A threshold shift is the vacuum step of a blank, which is the same stack with a layer of HfO₂, less this stack's.", "check_against_measurements": "This method missed its check: for six elements, differences between mean shifts were 0.32 V off, where 0.25 was allowed and predicting no change gives 0.44. That supports a large change's direction, and not its size. The other quantities are unchecked. Measured with Al alone, in other stacks: +40 mV for each 10¹⁴/cm² (Suarez-Segovia et al., IEEE Electron Device Letters), and +0.12 V for 0.56 nm of its oxide (Zheng et al., IEEE Transactions on Electron Devices, 2022). No measured shift was compared for Li.", "limits": "There is no silicon channel, gate metal or fixed charge, and the layer was put at the interface by hand. The potentials have no explicit long-range electrostatics. PET-MAD's energies favour large dipoles more than r²SCAN's do, so it probably exaggerates differences between layers. The slab's free faces can set its gap. The melt's height is fixed by an assumed volume for each oxide, which the added thickness mostly repeats.", "note": "This is one small glass. Its step scatters from glass to glass by 0.6 to 1.2 V, depending on the layer, so only the mean of many is a prediction. A state's shares are as the DFT code divides it among the atoms, and another division would give other shares.", "zero_of_the_shifts": "The blank only adds HfO₂ to HfO₂, which should shift nothing, yet its vacuum step lies 0.26 ± 0.05 V from that of the stack with no layer, for an unknown cause. So the zero of these shifts is unsure by about that much, and those from the blank were mostly more negative than the measured ones.", "threshold_shift_of_all_cells_V": {"mean": -0.305, "standard_error": 0.081, "cells": 128, "mean_from_the_stack_with_no_layer": -0.041}, "r2SCAN": {"vacuum_step_hafnia_less_silica_eV": -2.258, "slab_gap_eV": 3.649, "highest_filled_state_shares": {"O": 0.95, "Si": 0.02, "Hf": 0.02, "Al": 0.01, "Li": 0.0}, "lowest_empty_state_shares": {"O": 0.39, "Si": 0.0, "Hf": 0.6, "Al": 0.0, "Li": 0.0}, "threshold_shift_V": 0.709, "largest_force_left_eV_per_angstrom": 0.073, "dopants": {"Al": {"effective_coordination_number": 3.97, "oxygen_bond_angstrom": 1.773, "share_of_its_oxygens_on_Si": 0.7, "share_of_its_oxygens_on_Hf": 0.4}, "Li": {"effective_coordination_number": 3.02, "oxygen_bond_angstrom": 1.965, "share_of_its_oxygens_on_Si": 0.17, "share_of_its_oxygens_on_Hf": 0.83}}, "Si_O_Si_bridges": 40, "oxygens_on_one_Si": 16, "O_O_bonds": 0}, "structure_from_the_learned_potentials": {"cell_angstrom": [10.5, 10.5, 28.0], "elements": "O O Si O O O O O O O Si O O O Si Si O O Si Si O O Si Si O O Si O Si Si O Si Si Si Si Si O Si Si O Si O Si O O O O O Si O O O O O O Si O O O O O O O Si O O Si O O O O O Hf O O Hf O O O O O Hf Hf Hf O Hf O O O O Hf O O O Hf O O Hf Hf O O O O O O O Hf O O O Hf Hf Hf O O O O O O O O Hf O O O Hf Hf Hf O Hf O Hf O O Hf O O O O Hf Hf Hf O O O Al O O Li Al Al O O Al Al Li O O O Al O O", "tags": "010111010010110100001001011111000111000000000101000011110111110111111000211212212211112222212211112211211212211121122121221121121222211211221221111111111111111111", "positions_angstrom": [[8.918, 8.432, 8.273], [3.533, 9.761, 12.462], [9.775, 1.052, 7.039], [7.663, 10.054, 9.984], [7.571, 7.451, 10.251], [5.438, 0.557, 10.972], [4.837, 8.443, 7.871], [0.355, 7.498, 14.343], [6.283, 1.078, 8.487], [0.777, 1.049, 6.452], [6.164, 7.137, 10.981], [5.702, 6.305, 5.442], [0.175, 10.158, 13.268], [5.087, 6.57, 9.88], [7.134, 6.383, 6.315], [4.482, 9.749, 11.177], [3.78, 4.45, 5.188], [2.109, 9.531, 5.327], [1.842, 8.138, 6.168], [5.511, 2.351, 7.841], [8.959, 10.471, 15.291], [2.535, 3.349, 7.141], [4.111, 5.93, 5.838], [8.641, 3.342, 10.324], [6.579, 3.515, 7.618], [0.815, 0.316, 10.886], [0.425, 1.496, 9.847], [3.785, 4.915, 12.259], [0.349, 9.54, 11.743], [8.482, 8.691, 9.812], [4.159, 5.885, 7.462], [8.142, 3.76, 7.34], [2.794, 3.078, 8.71], [8.609, 1.471, 14.608], [2.353, 4.549, 11.351], [7.915, 5.411, 12.654], [8.94, 2.442, 6.74], [2.239, 0.499, 6.025], [9.228, 8.556, 6.682], [8.087, 7.658, 5.913], [5.133, 6.892, 8.305], [8.111, 5.044, 6.315], [3.501, 2.99, 5.877], [4.367, 2.756, 8.91], [4.866, 2.257, 6.367], [10.119, 2.696, 10.553], [2.849, 6.98, 5.519], [5.08, 5.567, 14.942], [3.508, 9.333, 8.2], [3.264, 0.193, 7.306], [6.653, 6.576, 7.857], [2.259, 8.384, 7.737], [4.807, 0.638, 15.241], [1.237, 5.591, 11.822], [2.111, 3.052, 11.919], [5.682, 1.785, 14.402], [0.204, 7.961, 6.225], [2.532, 4.374, 9.719], [7.535, 2.158, 10.443], [6.5, 6.145, 12.197], [5.492, 8.513, 11.459], [7.619, 4.709, 14.089], [8.663, 4.085, 8.851], [6.724, 0.843, 10.028], [3.59, 9.618, 9.788], [8.273, 4.338, 11.495], [3.804, 5.505, 13.85], [1.816, 1.9, 9.168], [9.125, 6.445, 12.684], [9.102, 10.183, 6.43], [2.8, 1.732, 5.094], [9.939, 0.973, 8.659], [10.308, 8.013, 22.479], [5.058, 10.495, 19.113], [7.097, 2.06, 18.242], [6.808, 2.766, 22.481], [10.249, 5.238, 17.194], [1.561, 4.059, 22.853], [3.308, 1.29, 21.092], [4.992, 7.907, 19.032], [10.306, 9.265, 20.895], [3.308, 2.764, 22.479], [3.298, 4.229, 18.751], [10.248, 8.802, 18.828], [2.89, 4.267, 14.462], [8.557, 6.403, 17.465], [8.558, 1.62, 22.906], [3.308, 6.541, 21.094], [6.809, 6.54, 21.093], [8.556, 9.309, 22.853], [8.558, 5.428, 21.381], [8.529, 10.244, 19.224], [10.309, 6.543, 21.09], [1.557, 1.618, 22.904], [1.281, 1.211, 17.647], [6.93, 4.961, 16.982], [1.054, 0.916, 15.653], [8.58, 0.85, 17.346], [3.308, 8.014, 22.481], [5.057, 1.618, 22.905], [1.519, 5.172, 19.333], [1.318, 8.261, 12.084], [10.307, 1.292, 21.093], [8.486, 2.31, 15.987], [1.597, 8.05, 18.723], [5.058, 6.868, 22.905], [4.883, 6.774, 17.277], [6.807, 9.264, 20.897], [10.307, 4.015, 20.899], [2.214, 9.332, 14.863], [6.794, 8.934, 18.776], [5.312, 1.162, 17.361], [6.809, 8.013, 22.48], [6.809, 10.261, 17.196], [5.838, 2.802, 15.707], [5.054, 4.059, 22.854], [8.554, 4.06, 22.855], [3.224, 0.476, 17.16], [6.808, 1.291, 21.094], [4.725, 2.856, 18.343], [8.56, 6.868, 22.906], [5.058, 0.178, 21.38], [9.83, 7.875, 16.873], [1.817, 3.162, 17.78], [3.308, 4.014, 20.896], [10.433, 4.03, 18.711], [6.641, 3.894, 18.734], [1.556, 0.178, 21.378], [8.502, 4.896, 19.123], [5.058, 5.428, 21.381], [5.057, 9.308, 22.854], [8.556, 0.179, 21.38], [6.807, 4.013, 20.898], [3.781, 8.289, 16.908], [3.315, 9.181, 18.664], [1.556, 9.309, 22.852], [5.11, 5.265, 19.171], [6.812, 7.526, 17.203], [3.308, 9.263, 20.896], [10.308, 2.764, 22.481], [0.127, 9.139, 15.311], [1.557, 5.429, 21.381], [1.556, 6.868, 22.906], [2.528, 1.484, 13.91], [3.252, 6.988, 13.78], [0.316, 6.754, 12.724], [9.682, 8.809, 10.905], [10.011, 2.117, 18.301], [2.017, 4.456, 16.047], [2.652, 8.521, 13.333], [2.986, 0.368, 15.262], [8.554, 7.624, 19.092], [4.916, 2.532, 13.249], [0.78, 1.278, 13.851], [6.431, 4.459, 15.306], [1.523, 6.464, 17.745], [9.773, 2.095, 13.7], [1.68, 0.092, 19.273], [7.149, 1.313, 13.904], [3.234, 2.952, 13.236], [10.383, 10.187, 17.395], [3.238, 5.519, 17.259]]}, "structure_after_r2SCAN": {"cell_angstrom": [10.5, 10.5, 28.0], "elements": "O O Si O O O O O O O Si O O O Si Si O O Si Si O O Si Si O O Si O Si Si O Si Si Si Si Si O Si Si O Si O Si O O O O O Si O O O O O O Si O O O O O O O Si O O Si O O O O O Hf O O Hf O O O O O Hf Hf Hf O Hf O O O O Hf O O O Hf O O Hf Hf O O O O O O O Hf O O O Hf Hf Hf O O O O O O O O Hf O O O Hf Hf Hf O Hf O Hf O O Hf O O O O Hf Hf Hf O O O Al O O Li Al Al O O Al Al Li O O O Al O O", "tags": "010111010010110100001001011111000111000000000101000011110111110111111000211212212211112222212211112211211212211121122121221121121222211211221221111111111111111111", "positions_angstrom": [[8.918, 8.432, 8.273], [3.524, 9.728, 12.459], [9.775, 1.052, 7.039], [7.648, 10.042, 9.996], [7.528, 7.434, 10.231], [5.423, 0.544, 10.966], [4.837, 8.443, 7.871], [0.302, 7.488, 14.208], [6.283, 1.078, 8.487], [0.777, 1.049, 6.452], [6.122, 7.13, 10.958], [5.702, 6.305, 5.442], [0.086, 10.13, 13.137], [5.042, 6.566, 9.874], [7.134, 6.383, 6.315], [4.468, 9.738, 11.167], [3.78, 4.45, 5.188], [2.109, 9.531, 5.327], [1.842, 8.138, 6.168], [5.511, 2.351, 7.841], [8.825, 10.479, 15.059], [2.535, 3.349, 7.141], [4.111, 5.93, 5.838], [8.631, 3.328, 10.304], [6.579, 3.515, 7.618], [0.817, 0.315, 10.84], [0.427, 1.514, 9.82], [3.661, 4.946, 12.15], [0.334, 9.515, 11.632], [8.438, 8.671, 9.785], [4.159, 5.885, 7.462], [8.142, 3.76, 7.34], [2.794, 3.078, 8.71], [8.489, 1.467, 14.353], [2.242, 4.587, 11.247], [7.864, 5.419, 12.581], [8.94, 2.442, 6.74], [2.239, 0.499, 6.025], [9.228, 8.556, 6.682], [8.087, 7.658, 5.913], [5.133, 6.892, 8.305], [8.111, 5.044, 6.315], [3.501, 2.99, 5.877], [4.367, 2.756, 8.91], [4.866, 2.257, 6.367], [10.113, 2.7, 10.532], [2.849, 6.98, 5.519], [4.999, 5.528, 14.799], [3.508, 9.333, 8.2], [3.264, 0.193, 7.306], [6.653, 6.576, 7.857], [2.259, 8.384, 7.737], [4.71, 0.615, 14.996], [1.112, 5.618, 11.683], [1.969, 3.094, 11.811], [5.574, 1.762, 14.155], [0.204, 7.961, 6.225], [2.486, 4.404, 9.642], [7.535, 2.142, 10.449], [6.428, 6.112, 12.157], [5.479, 8.506, 11.459], [7.595, 4.703, 14.007], [8.663, 4.085, 8.851], [6.714, 0.836, 10.025], [3.569, 9.606, 9.792], [8.256, 4.346, 11.451], [3.701, 5.474, 13.744], [1.831, 1.895, 9.168], [9.029, 6.498, 12.61], [9.102, 10.183, 6.43], [2.8, 1.732, 5.094], [9.939, 0.973, 8.659], [10.175, 7.99, 22.206], [4.936, 10.48, 18.858], [6.972, 2.049, 17.995], [6.674, 2.742, 22.209], [10.118, 5.236, 16.932], [1.427, 4.035, 22.581], [3.174, 1.266, 20.819], [4.855, 7.894, 18.772], [10.173, 9.241, 20.623], [3.174, 2.74, 22.207], [3.168, 4.239, 18.478], [10.11, 8.794, 18.563], [2.809, 4.214, 14.34], [8.416, 6.395, 17.223], [8.425, 1.596, 22.633], [3.174, 6.517, 20.821], [6.676, 6.516, 20.821], [8.423, 9.285, 22.581], [8.425, 5.404, 21.108], [8.403, 10.231, 18.954], [10.175, 6.519, 20.817], [1.423, 1.594, 22.631], [1.162, 1.216, 17.391], [6.809, 4.934, 16.782], [0.916, 0.976, 15.424], [8.459, 0.86, 17.087], [3.175, 7.991, 22.208], [4.924, 1.594, 22.632], [1.388, 5.176, 19.066], [1.315, 8.256, 11.971], [10.174, 1.268, 20.82], [8.351, 2.32, 15.724], [1.464, 8.048, 18.445], [4.925, 6.844, 22.633], [4.753, 6.758, 17.005], [6.674, 9.24, 20.624], [10.174, 3.992, 20.626], [2.09, 9.338, 14.741], [6.656, 8.923, 18.501], [5.198, 1.159, 17.111], [6.676, 7.989, 22.208], [6.687, 10.253, 16.932], [5.73, 2.759, 15.479], [4.92, 4.035, 22.581], [8.421, 4.036, 22.583], [3.112, 0.485, 16.91], [6.675, 1.267, 20.821], [4.601, 2.86, 18.084], [8.427, 6.844, 22.633], [4.924, 0.154, 21.108], [9.668, 7.883, 16.651], [1.687, 3.163, 17.541], [3.174, 3.991, 20.623], [10.304, 4.029, 18.442], [6.5, 3.872, 18.494], [1.423, 0.155, 21.106], [8.379, 4.894, 18.878], [4.924, 5.405, 21.108], [4.924, 9.285, 22.581], [8.423, 0.156, 21.108], [6.674, 3.99, 20.625], [3.673, 8.292, 16.65], [3.188, 9.169, 18.396], [1.422, 9.285, 22.579], [4.972, 5.264, 18.909], [6.68, 7.514, 16.939], [3.174, 9.239, 20.624], [10.174, 2.74, 22.209], [0.007, 9.156, 15.112], [1.424, 5.405, 21.108], [1.423, 6.844, 22.633], [2.43, 1.452, 13.69], [3.144, 6.953, 13.754], [0.223, 6.784, 12.588], [9.673, 8.754, 10.838], [9.886, 2.118, 18.031], [1.801, 4.461, 15.834], [2.59, 8.486, 13.258], [2.901, 0.365, 15.034], [8.411, 7.609, 18.853], [4.809, 2.55, 13.03], [0.676, 1.29, 13.631], [6.346, 4.409, 15.13], [1.377, 6.468, 17.454], [9.658, 2.068, 13.439], [1.555, 0.078, 19.012], [7.032, 1.297, 13.646], [3.129, 2.942, 13.076], [10.271, 10.187, 17.139], [3.09, 5.531, 16.998]]}, "run_times": ["melt and quench of 2 cells with the learned potential PET-MAD, 64 runs (162 atoms): 2,732 to 5,122 s each on 4 vCPUs (AMD EPYC, Intel Xeon).", "r²SCAN relaxation, 128 runs (162 atoms): 128 to 1,038 s each on 16 vCPUs (AMD EPYC, Intel Xeon).", "HSE06 single point, 4 runs (162 atoms): 562 to 957 s each on 16 vCPUs (AMD EPYC, Intel Xeon)."]}